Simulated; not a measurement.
{"formula": "Zr6Rh5Pd", "space_group": "Immm", "property": "plasma frequency and Fermi velocity", "method": {"name": "r²SCAN", "program": "The DFT code and BoltzTraP2 26.3.1", "known_error": "In our tests on 28 metals, its plasma frequencies missed the measured ones by 13% in the median and were mostly too high, most of all in the magnets Fe and FeSn, at 1.7 and 2.6 times the measured."}, "notes": ["BoltzTraP2 interpolated the bands from 8410 irreducible k-points. The sums over the Fermi surface are at 300 K, without spin–orbit coupling. The plasma frequency is Drude's, unscreened. All electrons are taken to have one mean free path λ, which isn't calculated. Correlations that make electrons heavier are left out."], "values": {"plasma_frequency_eV": 4.89, "rms_fermi_velocity_1e5_m_per_s": 4.68, "resistivity_times_mean_free_path_1e-16_ohm_m2": 10.1, "lowest_plasma_frequency_eV": 4.23, "highest_plasma_frequency_eV": 5.87, "resistivity_times_mean_free_path_along_best_axis_1e-16_ohm_m2": 7.06, "resistivity_times_mean_free_path_along_worst_axis_1e-16_ohm_m2": 13.4}, "structure": {"cell": {"a": 4.619, "b": 6.636, "c": 13.971}, "sites": [["Zr", "4g", 0, 0.2495, 0], ["Zr", "8l", 0, 0.249, 0.3325], ["Rh", "2b", 0, 0.5, 0.5], ["Rh", "4i", 0, 0, 0.1611], ["Rh", "4j", 0.5, 0, 0.3245], ["Pd", "2c", 0.5, 0.5, 0]], "relaxed_in": "r²SCAN", "starting_structure": "a calculated one from the Alexandria database"}, "ground_state": {"method": "r²SCAN", "program": "dft", "energy_above_hull_meV_per_atom": 79, "magnetic_order": "none"}, "notes_on_the_results": {"notes": ["The plasma frequency is 5.87 eV along b, 4.38 along a and 4.23 along c, with a root mean square of 4.89. On their own k-mesh, these sums have 0.74 states per eV and atom at the Fermi level.", "The resistivity times λ is 7.06 × 10⁻¹⁶ Ω m² along b, 12.5 along a and 13.4 along c, with a harmonic mean of 10.1."]}, "run_times": {"this_property": ["r²SCAN single point with band energies, 24 runs (12 atoms, 192 k-points): from 14 s (bands at 66 k-points) to 63 s (bands at 841 k-points) on 16 vCPUs, summing to 13 min.", "BoltzTraP2, band interpolation and Boltzmann transport, 5 runs (12 atoms, 10 bands): from 4 s (66 irreducible k-points) to 61 s (2,800 irreducible k-points) on 4 vCPUs (AMD EPYC), summing to 90 s.", "BoltzTraP2, band interpolation and Boltzmann transport (12 atoms, 10 bands, 8,410 irreducible k-points): 4.2 min on 32 vCPUs (AMD EPYC).", "Together these used 5.8 vCPU-hours."]}}